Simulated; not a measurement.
{"formula": "Cu2InAlSe4", "space_group": "I-42m", "property": "self-trapping of a carrier as a small polaron", "of": {"carrier": "electron"}, "method": {"name": "r²SCAN supercell at one k-point, searched from several distortions in PBEsol, with the carrier's self-interaction avoided by taking its energy from an orbital of the distorted, neutral cell and its forces from a run with a twentieth of it", "program": "VASP 6.6.1, with our DFT code for the permittivities", "known_error": "In 34 cases in oxides and halides, of which only three were free holes, it agreed with measurement on whether a carrier traps itself."}, "notes": ["A starting distortion around a single atom was calculated for In, and for no other element.", "The remaining notes are on the crystal's structure and ground state.", "r²SCAN puts Cu's and Ag's filled d levels too high, so such a compound's gap is typically 0.6 to 1.1 eV too narrow, and can close."], "caution": "Some of these results are doubtful; see the notes after them.", "values": {"trapping_energy_eV": 0.0}, "structure": {"cell": {"a": 5.694, "c": 11.354}, "sites": [["Cu", "4d", 0, 0.5, 0.25], ["In", "2a", 0, 0, 0], ["Al", "2b", 0, 0, 0.5], ["Se", "8i", 0.2341, 0.2341, 0.3673]], "relaxed_in": "r²SCAN", "starting_structure": "a calculated one from the Alexandria database"}, "ground_state": {"method": "r²SCAN", "program": "our DFT code", "energy_above_hull_meV_per_atom": 5, "magnetic_order": "none"}, "notes_on_the_results": {"notes": ["The supercell has 48 atoms, and its images lie 10.6 Å apart. In that cell, at one mean-value k-point, away from Γ, VASP relaxed one starting distortion with PBEsol, in which it never bound the electron, and then that one with r²SCAN. In r²SCAN, at that k-point, the undistorted cell's lowest empty orbital is 48% on Se and 44% on In, counting only what lies within spheres about the atoms, which would miss much of it if it is s-like.", "No self-trapped electron was found. From the likeliest starting structure it spread too far to count as localised in both functionals, even when the forces that it exerts on the atoms were artificially increased. So the trapping energy is given as 0. A large polaron, wider than the cell, isn't ruled out.", "Another form of this crystal is 1 meV per atom lower, so this one may be unstable to a distortion that this supercell can't hold."]}, "run_times": {"this_property": ["Our DFT code, r²SCAN single point (8 atoms, 75 k-points): 9 s on 4 vCPUs (Intel Xeon).", "Our DFT code, r²SCAN DFPT permittivity and Born charges with their ground state (8 atoms, 75 k-points): 17 min on 4 vCPUs (Intel Xeon).", "Our DFT code, r²SCAN DFPT Γ-point phonons with their ground state (8 atoms, 75 k-points): 16 min on 16 vCPUs (Intel Xeon).", "pydefect, finite-size charge corrections: 2 s on 4 vCPUs (Intel Xeon)."]}}